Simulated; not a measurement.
{"film": "amorphous In–Ga–Zn oxide (In:Ga:Zn = 10:1:1)", "defect": "one N in place of an O", "series": "N atoms in place of O in amorphous In–Ga–Zn oxide (In:Ga:Zn = 10:1:1), from site to site", "method": "Plane-wave PAW DFT in our DFT code, at the one k-point (¼, ¼, ¼) and at the film's own fixed lattice. r²SCAN found the structures, with the middle of a smooth cutoff at 330 eV in the searches and then at 540 eV. HSE06, DD-PBE0 and HISS are single points at those structures, at 510 eV. DD-PBE0 has 1/ε∞ = 0.25 of exact exchange, by the film's calculated ε∞, and HISS is a double range-separated hybrid. An even number of electrons was relaxed without spin, and then tested for a lower magnetic state in r²SCAN, but not in the hybrids. \"HSE06, relaxed\" is no single point, but has each structure converged again in HSE06. At each charge DFT relaxed starting structures about the site. Where a first round of those gave a form of the wanted sort, with an even number of electrons, a learned potential proposed more. The lowest form of that sort was taken, which needn't be the lowest in the cell. Where hops were searched, it then settled, step by step, into any lower minimum that it reaches with its charge kept, either over less than 0.2 eV or, if that minimum is no hop away, by a way no higher than its lowest hop. The film wasn't annealed about it. At −1 it's the ion N³⁻ at the chosen O's site, or within 2.5 Å of it. At 0 that N has one hole, and at +1 it's bonded to a neighbouring O, wherever the two then lie. A lone N with two holes, or one that is bonded to several O, wasn't searched. A single hole counts as trapped if two atoms have at least 0.45 of its spin in r²SCAN, by Hirshfeld's moments. r²SCAN tends to spread a hole, and to distort the film too little about it. It may find none where a hybrid would, and the hybrids' single points may bind one too weakly. That, or a missed form, would make the correlation energy U too low. A formation energy has the Fermi level at the same method's conduction edge, counts N from ½N₂ and O from ½O₂ at rest, and has Kumagai and Oba's correction for a charge's images. A level (q/q′) is the Fermi level at which those charges' lowest forms tie. Unless they say otherwise, levels are counted from the same method's conduction edge in the perfect cell, with its atoms at rest, so a positive one is in the band. The valence edge is that cell's highest filled level, and a level under it means that the holes would rather be in the band. Two charges' forms may lie at different places, and what is calculated from both then includes the energy of that move. The edges are from a 2×2×2 mesh through Γ. Electrons that spread over more than a quarter of the atoms are the band's, and give no value. Atoms' charges and spins, lengths and harmonic wavenumbers are r²SCAN's, the last with all but the defect's own atoms held. A free energy adds the ideal gases, those atoms' modes and an O₂'s spin states, less the chosen O's three modes for each O of the film that those atoms include or replace, and no other change in the film's vibrations or edges. To see whether the glass itself had relaxed, each of r²SCAN's forms was undone and relaxed, which can miss a gain. A form one hop away wasn't, and may include one. It's the end of a hop that was recorded, and others may end lower. In, Ga and Zn count as bonded to O, F or N within 2.65, 2.35 and 2.5 Å, and to Cl within 0.35 more. Two anions are bonded within 2.1 Å, or 2.3 with Cl. A metal's count of O leaves out an added O₂. Its bond to O is broken or made if it passes that length by 0.15 Å on both sides. Coordinates are in Å from the middle of the defect's anions, or from the O that has most of a lone hole, as are a form's distances to the chosen site and to other forms. The film's change leaves out any atom that is added or taken out, with its bonds.", "film's_making": "The film is modelled by 7 cubic, periodic and stoichiometric cells of 177 atoms, with no surface and no hydrogen of their own. A learned potential cooled each from a melt, at 30 K/ps from 1,900 to 700 K, at no pressure. Most compositions were cooled more slowly, but those like this one then tend to crystallise. 1 more of this film's cells was dropped for beginning to crystallise. r²SCAN relaxed the cells to zero pressure, though a cube keeps a shear stress of about 1 GPa, and aged them: it put a vacancy (neutral, and +2) or a proton at each O, or a hydride beside each metal atom, relaxed, undid that and relaxed again, and kept any form that was over 0.04 eV lower with no O–O or metal–metal bond. A wider search can still find lower ones. A sputtered or ALD film isn't made so, and its structure may differ.", "known_errors": "At 30 sites of ten such defects in three compositions, r²SCAN's search was repeated with up to twice the starts and other random shakes. Of their 55 forms, 51 kept their energy within 0.05 eV. The other four differed by 0.3 to 0.5 eV (20 to 35% of r²SCAN's mean gap), two each way, so a search can miss a lower form. In cells four times as large, relaxed again in r²SCAN at the lower cutoff and with no new search, 55 formation energies moved by 0.13 eV, and 39 levels by 0.12 (root mean squares; both about 9% of that gap). Those of charged added O, of two holes and of two trapped electrons moved by up to 0.5. At the same structures, 16 r²SCAN levels differed in VASP by 0.04 eV, and 47 formation energies by 0.08 (root mean squares; 3 and 6% of that gap). From each method's conduction edge, 27 two-electron levels of added O, and of N, F or Cl in an O's place, lay on average 0.60 eV higher in r²SCAN than in the RPA with G₀W₀'s edge, and 0.42 higher in HSE06 (20 and 14% of G₀W₀'s gap). DD-PBE0's and HISS's differed from the RPA's by 2 and 4% of it (root mean squares).", "lab_check": "No energy or level of this defect in an amorphous film was compared with a measurement, so those and their trends with composition are unchecked. In crystals, the enthalpies of making Zn₃N₂, GaN and InN from their metals' oxides and N₂, with O₂ given off, were compared with measured ones, at 298 K and with r²SCAN's harmonic modes. HSE06's were 8% too low (0.39 eV for each N; a root mean square), which misses our bar of 0.2 eV, DD-PBE0's 8%, r²SCAN's 6% and HISS's 3%. HSE06's changes between metals were off by 22% of the measured changes, within our bar of 50%. In crystalline ZnO, the (0/−1) level's depth under the conduction edge was compared with a measured optical threshold. HSE06's was 45% too shallow (0.95 eV), which misses our bar of 0.3 eV, r²SCAN's 72%, DD-PBE0's 30% and HISS's 27%, though a threshold can overstate a level's depth. There HSE06 puts most of the neutral form's hole on N, as is observed. The level's change between oxides is unchecked. HSE06's gap of amorphous InGaZnO₄ is 21% under measured ones, and DD-PBE0's and HISS's are 8 to 9% over.", "cell": {"atoms": "In60 Ga6 Zn6 O105", "side_Å": 13.31, "film's_density_g/cm³": 6.57}, "site": "cell 6, site 79 (In4), an O that was chosen at random, apart from its cell's others, though its defect then led to a lower form of the cell", "that_O_in_the_perfect_film": {"its_metals_(and_how_many_O_each_has)": "In at 2.09 Å (5 O), In at 2.15 Å (6 O), In at 2.26 Å (5 O), In at 2.42 Å (6 O)", "Bader_charge_e": -1.26, "electron's_potential_energy_over_the_mean_at_O_eV": -0.08, "atoms_within_3.5_Å_of_it_xyz": "O 0.00 0.00 0.00; In -0.88 -0.75 -1.74; In 2.10 0.41 0.16; In -0.81 2.10 -0.19; In -0.43 -0.30 2.36; O -0.87 1.75 1.85; O 1.74 -0.33 2.26; O 1.20 2.53 -0.76; O -1.36 1.46 -2.16; O 2.33 -1.85 -0.50; O -2.66 -1.43 -0.85; O -2.65 -0.45 2.16; O -0.05 -3.47 0.29"}, "cell's_gap_eV": {"r²SCAN": 1.02, "HSE06": 2.03, "DD-PBE0": 2.72, "HISS": 2.99, "HSE06, relaxed": 2.08}, "calculated_static_permittivity_in_the_correction": 14.6, "charges": [{"charge": "+1", "starting_structures": "42", "it_is": "N bonded to an O", "bonds": ["O–N at 1.459 Å"], "its_anions": [{"atom": "O", "its_metals_(and_how_many_O_each_has)": "In at 2.08 Å (5 O), In at 2.59 Å (5 O)", "Bader_charge_e": -0.85}, {"atom": "N", "its_metals_(and_how_many_O_each_has)": "In at 2.09 Å (3 O), In at 2.11 Å (4 O), In at 2.28 Å (4 O)", "Bader_charge_e": -0.8}], "from_the_chosen_site_Å": 0.67, "film's_change": {"furthest_move": "O by 2.24 Å", "move_over_0.5_Å": "10 O and 3 In", "bonds_broken": "10 In–O", "bonds_made": "3 In–O"}, "atoms_within_3.5_Å_xyz": "O -0.04 -0.45 0.57; N 0.04 0.45 -0.57; In -0.87 -0.63 -2.11; In 2.06 1.07 -0.75; In -0.59 0.44 2.37; In -0.92 2.52 -0.63; O -0.78 2.34 1.44; O 2.28 -1.54 -1.16; O -2.74 -0.85 -1.25; In 0.56 -2.76 1.58; O -2.75 0.17 1.85; O -0.80 -1.82 2.81; O 1.12 3.00 -1.38", "its_own_atoms'_wavenumbers_cm⁻¹": [849, 654, 537, 453, 298, 191], "highest_filled_Kohn–Sham_level,_where_it's_over_the_valence_edge_and_lies_at_the_defect,_from_the_conduction_edge_eV": {"r²SCAN": -0.55, "HSE06": -1.43, "DD-PBE0": -2.11, "HISS": -2.25}, "formation_energy_eV": {"r²SCAN": 5.0, "HSE06": 4.78, "DD-PBE0": 5.11, "HISS": 5.23}, "of_which_the_images'_correction_in_r²SCAN_eV": 0.05, "to_add_for_a_free_energy_eV": {"against": "1 bar of N₂ and 0.2 bar of O₂"}}, {"charge": "0", "starting_structures": "8, of which 2 shared their charge with a band, or had no bond to hold it", "its_anions": [{"atom": "N", "its_metals_(and_how_many_O_each_has)": "In at 2.13 Å (4 O), In at 2.15 Å (5 O), In at 2.29 Å (5 O), In at 2.65 Å (4 O)", "Bader_charge_e": -1.1, "spin": 0.77}], "atoms_with_at_least_0.1_of_the_hole's_spin": [{"atom": "N", "its_metals_(and_how_many_O_each_has)": "In at 2.13 Å (4 O), In at 2.15 Å (5 O), In at 2.29 Å (5 O), In at 2.65 Å (4 O)", "Bader_charge_e": -1.1, "spin": 0.77, "is_the_defect's_own_atom": true}], "from_the_chosen_site_Å": 0.29, "film's_change": {"furthest_move": "O by 0.29 Å"}, "atoms_within_3.5_Å_xyz": "N 0.00 0.00 0.00; In -0.96 -0.52 -1.83; In 2.04 0.67 0.09; In -0.50 -0.13 2.23; In -0.99 2.44 -0.29; O -0.91 1.95 1.69; O 1.72 -0.12 2.22; O 2.35 -1.74 -0.59; O 1.04 2.77 -0.84; O -1.48 1.66 -2.17; O -2.77 -1.21 -0.96; O -0.15 -3.22 0.19; O -2.76 -0.21 2.06", "formation_energy_eV": {"r²SCAN": 4.64, "HSE06": 4.65, "DD-PBE0": 4.66, "HISS": 4.71, "HSE06, relaxed": 4.65}}, {"charge": "−1", "starting_structures": "25", "it_is": "a nitride ion", "its_anions": [{"atom": "N", "its_metals_(and_how_many_O_each_has)": "In at 2.08 Å (3 O), In at 2.14 Å (4 O), In at 2.18 Å (4 O), In at 2.26 Å (5 O)", "Bader_charge_e": -1.46}], "from_the_chosen_site_Å": 0.13, "film's_change": {"furthest_move": "O by 0.46 Å", "bonds_broken": "1 In–O", "bonds_made": "1 In–O"}, "atoms_within_3.5_Å_xyz": "N 0.00 0.00 0.00; In -0.73 -1.03 -1.66; In 2.12 0.25 0.09; In -0.80 2.02 -0.24; In -0.40 -0.44 2.18; O -1.24 1.70 1.90; O 1.81 -0.47 2.24; O 1.17 2.63 -0.87; O -2.62 -1.58 -0.90; O -1.33 1.75 -2.41; O 2.47 -2.06 -0.54; O -2.62 -0.64 2.09", "its_own_atoms'_wavenumbers_cm⁻¹": [624, 513, 465], "highest_filled_Kohn–Sham_level,_where_it's_over_the_valence_edge_and_lies_at_the_defect,_from_the_conduction_edge_eV": {"HSE06": -1.69, "DD-PBE0": -2.37, "HISS": -2.48, "HSE06, relaxed": -1.79}, "formation_energy_eV": {"r²SCAN": 4.21, "HSE06": 4.0, "DD-PBE0": 3.72, "HISS": 3.84, "HSE06, relaxed": 3.96}, "of_which_the_images'_correction_in_r²SCAN_eV": 0.09, "to_add_for_a_free_energy_eV": {"against": "1 bar of N₂ and 0.2 bar of O₂"}}], "between_the_charges'_forms_in_r²SCAN_Å": {"+1 and 0": 0.4, "+1 and −1": 0.7, "0 and −1": 0.4}, "levels_from_the_conduction_edge_eV": {"(+1/−1)": {"r²SCAN": -0.39, "HSE06": -0.39, "DD-PBE0": -0.7, "HISS": -0.7}, "(+1/0)": {"r²SCAN": -0.36, "HSE06": -0.13, "DD-PBE0": -0.45, "HISS": -0.52}, "(0/−1)": {"r²SCAN": -0.43, "HSE06": -0.65, "DD-PBE0": -0.94, "HISS": -0.87, "HSE06, relaxed": -0.69}}, "those_levels_over_the_valence_edge_eV": {"(+1/−1)": {"r²SCAN": 0.63, "HSE06": 1.64, "DD-PBE0": 2.02, "HISS": 2.29}, "(+1/0)": {"r²SCAN": 0.67, "HSE06": 1.9, "DD-PBE0": 2.27, "HISS": 2.46}, "(0/−1)": {"r²SCAN": 0.59, "HSE06": 1.38, "DD-PBE0": 1.78, "HISS": 2.12, "HSE06, relaxed": 1.4}}, "correlation_energy_U,_the_second_electron's_level_less_the_first's_eV": {"r²SCAN": -0.07, "HSE06": -0.51, "DD-PBE0": -0.49, "HISS": -0.35}, "stablest_of_these_charges_at_the_conduction_edge,_before_any_hop": {"r²SCAN": "−1", "HSE06": "−1", "DD-PBE0": "−1", "HISS": "−1"}, "those_methods_agree_on_it": true, "formation_energy_of_this_site's_bare_vacancy,_before_any_settling_elsewhere,_by_charge_eV": {"+2": {"r²SCAN": 2.68, "HSE06": 2.85, "DD-PBE0": 3.47, "HISS": 4.1, "HSE06, relaxed": 2.92}, "0": {"r²SCAN": 3.27, "HSE06": 3.07, "DD-PBE0": 3.08, "HISS": 3.53, "HSE06, relaxed": 3.04}}, "energy_of_filling_it_from_½N₂,_with_electrons_at_the_conduction_edge_eV": {"from charge 0 to −1": {"r²SCAN": 0.93, "HSE06": 0.94, "DD-PBE0": 0.63, "HISS": 0.31, "HSE06, relaxed": 0.92}, "from charge +2 to −1": {"r²SCAN": 1.53, "HSE06": 1.15, "DD-PBE0": 0.25, "HISS": -0.26, "HSE06, relaxed": 1.04}}, "notes": ["Adding this defect and undoing it lowered the cell by 0.22 eV in r²SCAN, so the search began again from the lower cell, in which the chosen O may have moved, and all values are counted from that.", "At charge +1, relaxing in HSE06 led to another structure, with a move of 0.6 Å, so that has no value.", "At charge +1, the film doesn't go back once the defect is undone, but in r²SCAN stays 0.72 eV over where it began."], "note_on_the_runs": "A run of rough relaxations has up to four, with the time of all and the steps of the longest.", "run_times": ["rough r²SCAN relaxations of a search, in our DFT code, 59 runs (177 atoms): 85 to 3,423 s each on 4 vCPUs (AMD EPYC, Intel Xeon).", "relaxations with a learned potential, and not DFT, 4 runs (177 atoms): 6 to 9 s each on one shared H100.", "r²SCAN relaxation and single point, in our DFT code, 5 runs (177 atoms): 195 to 472 s each on 8 vCPUs (AMD EPYC, AMD EPYC 9755).", "single points in HSE06, DD-PBE0, HISS, with the search for lower states, in our DFT code, 4 runs (177 atoms): 42 to 100 s each on one H100.", "HSE06 relaxation and single point, in our DFT code, 4 runs (177 atoms): 23 to 47 s each on one H100.", "r²SCAN force constants by finite differences, in our DFT code, 3 runs (177 atoms): 286 to 522 s each on 8 vCPUs (AMD EPYC).", "the molecule N₂ in each method, with its modes, in our DFT code (2 atoms): 176 s on 8 vCPUs (AMD EPYC 9755).", "the molecule O₂ in each method, in our DFT code (2 atoms): 82 s on one H200.", "rough r²SCAN relaxations of a search, in our DFT code (177 atoms): 35 s on 8 vCPUs (AMD EPYC).", "single points in r²SCAN, HSE06, DD-PBE0, HISS, with the search for lower states, in our DFT code (177 atoms): 169 s on one H100.", "single points in HSE06, with the search for lower states, in our DFT code (177 atoms): 44 s on one H100.", "r²SCAN relaxation and single point, in our DFT code (177 atoms): 12 s on one H200."]}